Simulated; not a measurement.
{"formula": "Co3GeSi2", "space_group": "P6/mmm", "property": "plasma frequency and Fermi velocity", "method": {"name": "r²SCAN", "program": "The DFT code and BoltzTraP2 26.3.1", "known_error": "In our tests on 28 metals, its plasma frequencies missed the measured ones by 13% in the median and were mostly too high, most of all in the magnets Fe and FeSn, at 1.7 and 2.6 times the measured."}, "notes": ["BoltzTraP2 interpolated the bands from 520 irreducible k-points. The sums over the Fermi surface are at 300 K, without spin–orbit coupling. The plasma frequency is Drude's, unscreened. All electrons are taken to have one mean free path λ, which isn't calculated. Correlations that make electrons heavier are left out.", "The remaining notes are on the crystal's structure and ground state.", "r²SCAN puts the magnetic metals Cr, Fe and Co too low in energy beside many of their compounds, so one that has been made can seem unstable, most of all where that element is among its competing phases."], "caution": "Some of these results are doubtful; see the notes after them.", "structure": {"cell": {"a": 4.863, "c": 3.689}, "sites": [["Co", "3f", 0.5, 0, 0], ["Ge", "1a", 0, 0, 0], ["Si", "2d", "1/3", "2/3", 0.5]], "relaxed_in": "r²SCAN", "starting_structure": "a calculated one from the Alexandria database"}, "values": {"plasma_frequency_eV": 5.27, "rms_fermi_velocity_1e5_m_per_s": 6.78, "resistivity_times_mean_free_path_1e-16_ohm_m2": 12.3, "lowest_plasma_frequency_eV": 2.38, "highest_plasma_frequency_eV": 8.48, "resistivity_times_mean_free_path_along_best_axis_1e-16_ohm_m2": 4.89, "resistivity_times_mean_free_path_along_worst_axis_1e-16_ohm_m2": 49.3}, "ground_state": {"method": "r²SCAN", "program": "dft", "energy_above_hull_meV_per_atom": 99, "magnetic_order": "none"}, "notes_on_the_results": {"notes": ["The plasma frequency is 2.38 eV in the ab plane and 8.48 along c, with a root mean square of 5.27. On their own k-mesh, these sums have 0.29 states per eV and atom at the Fermi level.", "The resistivity times λ is 49.3 × 10⁻¹⁶ Ω m² in the ab plane and 4.89 along c, with a harmonic mean of 12.3.", "Its free electrons move almost only along one direction. Such a metal often opens a gap by a Peierls distortion, which needs a larger cell or less symmetry than the relaxation allows."]}, "run_times": {"this_property": ["r²SCAN single point with band energies, 4 runs (6 atoms, 704 k-points): from 9 s (bands at 98 k-points) to 19 s (bands at 320 k-points) on 4 vCPUs (AMD EPYC), summing to 54 s.", "r²SCAN single point with band energies (6 atoms, 704 k-points, bands at 520 k-points): 10 s on 16 vCPUs (AMD EPYC).", "BoltzTraP2, band interpolation and Boltzmann transport, 3 runs (6 atoms, 5 bands): from 7 s (98 irreducible k-points) to 9 s (520 irreducible k-points) on 4 vCPUs (AMD EPYC), summing to 24 s.", "Together these used 7.9 vCPU-minutes."]}}